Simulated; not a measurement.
{"formula": "SrMg2VF8", "space_group": "Cmmm", "property": "relaxed structure and formation energy", "method": {"name": "r²SCAN+U (U = 1 eV on V)", "program": "dft", "known_error": "On oxides and halides with a U in our tests, it missed measured formation enthalpies by 0.03 eV per atom and volumes by 1% on average. Its competing phases and elements may have used any of our builds. Put on one zero, their energies agreed within 0.13 meV per atom in nine of ten, but about one magnetic run in fifty ended in another state."}, "notes": ["A learned potential took the relaxation's first steps, and DFT finished it. No distortion of lower symmetry was looked for, except any that an order of spins or orbitals brings, so the crystal may be unstable against one.", "The hull is built from a list of measured and predicted phases of these elements, in the same method. Most of those were relaxed by a learned potential and then loosely by DFT, which in a few left the potential's cell as it was.", "The energies of the metals with a U, and of O₂, F₂ and Cl₂, each have a shift that is fitted to measured formation enthalpies.", "In our tests on fluorides of Cr and Co, the method favoured the metal's higher valence by about 0.2 eV per metal atom, which bears on the energy above the hull.", "A label such as F1 counts that element's sites, in the structure's order.", "The formation energy is relative to fcc Sr (ferromagnetic in r²SCAN, unlike the real metal; the moments lower that metal by about 8 meV per Sr atom), hcp Mg, V's fitted energy and F₂'s fitted energy.", "Our list of phases has no other structure of this formula, so none was compared.", "In our tests on five chlorides and bromides, the gap in r²SCAN with a U was up to 1.5 eV too narrow. We have tested no fluoride, whose gap may be several eV too narrow.", "r²SCAN+U can choose the wrong magnetic order, or give one to a crystal that really has none."], "caution": "Some of these results are doubtful; see the notes after them.", "values": {"formation_energy_eV_per_atom": -3.652, "energy_above_hull_meV_per_atom": 86, "band_gap_eV": 2.79, "gap_is_direct": true, "least_direct_gap_eV": 2.79, "density_g_per_cm3": 3.56, "volume_Å3_per_atom": 13.18, "magnetic_order": "ferromagnetic", "kind_of_order_is_decided_in_this_method": false, "net_moment_μB_per_formula_unit": 3.0, "dimensions_of_bonding": 3, "is_polar": false, "nearest_neighbours_Å": {"Mg–F": 1.95, "V–F": 2.08, "Sr–F": 2.34}, "neighbours": {"Sr": "6 F (2 at 2.34 and 4 at 2.36 Å) [SrF₆ octahedron, angles 80 to 100°]", "Mg": "6 F (2 at 1.95 and 4 at 2.07 Å) [MgF₆ octahedron, angles 70 to 104°]", "V": "6 F (4 at 2.08 and 2 at 2.16 Å) [VF₆ octahedron, angles 87 to 93°]", "F1": "2 Mg at 2.07 Å (110° apart) and 1 Sr at 2.34 Å", "F2": "2 Mg at 2.07 Å and 1 V at 2.16 Å", "F3": "1 Mg at 1.95 Å, 1 V at 2.08 Å and 1 Sr at 2.36 Å"}, "shortest_distances_of_other_pairs_Å": {"Mg–Mg": 3.09, "Sr–V": 3.24, "Mg–V": 3.79, "Sr–Mg": 3.85}, "lowest_mixture_of_other_formulas": [{"formula": "MgF2", "space_group": "P4_2/mnm", "share_of_atoms": 0.5, "formation_energy_eV_per_atom": -3.849, "structure_is_from": "the Materials Project"}, {"formula": "SrF2", "space_group": "Fm-3m", "share_of_atoms": 0.25, "formation_energy_eV_per_atom": -4.254, "structure_is_from": "the Materials Project"}, {"formula": "VF2", "space_group": "P4_2/mnm", "share_of_atoms": 0.25, "formation_energy_eV_per_atom": -2.998, "structure_is_from": "the Materials Project"}], "energy_above_that_mixture_meV_per_atom": 86}, "structure": {"cell": {"a": 6.919, "b": 7.05, "c": 6.487}, "sites": [["Sr", "2a", 0, 0, 0], ["Mg", "4l", 0, 0.5, 0.2615], ["V", "2d", 0, 0, 0.5], ["F", "4i", 0, 0.3318, 0], ["F", "4j", 0, 0.3058, 0.5], ["F", "8o", 0.2186, 0, 0.28]], "relaxed_in": "r²SCAN+U (U = 1 eV on V)", "before_relaxation": {"source": "a calculated one from the Alexandria database", "space_group": "Cmmm", "cell": {"a": 7.01, "b": 7.151, "c": 6.595}, "sites": [["Sr", "2a", 0, 0, 0], ["Mg", "4l", 0, 0.5, 0.2607], ["V", "2d", 0, 0, 0.5], ["F", "4i", 0, 0.3312, 0], ["F", "4j", 0, 0.307, 0.5], ["F", "8o", 0.2179, 0, 0.2775]]}}, "notes_on_the_results": {"notes": ["Another state ties with parallel spins, which are shown by convention.", "The lowest orders that were compared lie within 1 meV per magnetic atom of each other, so in this method the crystal would order only below about 10 K, if at all, unless other pairs of spins couple more strongly.", "Through its 6 F, Sr shares edges with 2 V, and corners with 8 Mg. Through its 6 F, Mg shares edges with 2 Mg, and corners with 4 Sr and 4 V. Through its 6 F, V shares edges with 2 Sr, and corners with 8 Mg.", "The magnetic order is undecided, since the lowest states are too close to rank with confidence.", "The gap depends on the order: in r²SCAN+U and on the same k-points, another state, with opposed spins and no net moment, has a gap that is 0.09 eV wider.", "Occupations of the d shells' natural orbitals, out of 1 for each spin, with U = 1 eV on V: V, majority 1.00 × 2, 0.99, 0.11, 0.10 and minority 0.10, 0.09, 0.03 × 3.", "The band gap is direct, at Γ. Both edges of the gap belong to the majority spin. The valence bands are as high at the zone-boundary point k = (0, 1, 0.5), to within 0.01 eV. Here k is in the reciprocal axes of the conventional cell."]}, "run_times": {"relaxation_and_ground_state": ["The learned potential PET-OMat, first guess at the structure, which DFT may not use (12 atoms): 8 s on 4 vCPUs (AMD EPYC).", "r²SCAN+U single point, 10 runs: from 7 s (12 atoms, 72 k-points, light settings) to 22 s (12 atoms, 256 k-points, spin-polarised) on 4 vCPUs (AMD EPYC), summing to 2.0 min.", "r²SCAN+U single point (24 atoms, 128 k-points, spin-polarised): 17 s on 16 vCPUs (AMD EPYC).", "r²SCAN+U relaxation (12 atoms, 72 k-points, spin-polarised, 6 steps): 12 s on 16 vCPUs (AMD EPYC).", "r²SCAN+U single point with band energies, 2 runs (12 atoms, 256 k-points, spin-polarised): 10 s (bands at 23 k-points) and 15 s (bands at 92 k-points) on 16 vCPUs (AMD EPYC).", "Together these used 23 vCPU-minutes."]}}